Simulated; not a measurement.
{"formula": "Na2Si2O5", "space_group": "P2_1/c", "property": "band gap under pressure", "method": {"name": "r²SCAN, from cells of slightly less and more volume with the shape and atoms relaxed, at 0 K", "program": "dft", "known_error": "In our tests of r²SCAN on nine mostly stiff crystals without moments, the gap's dE/d ln V was on average 1.0 eV from the measured one and its dE/dP 7 meV per GPa, though a soft crystal's error per GPa can be many times that."}, "notes": ["The remaining notes are on the crystal's structure and ground state.", "The gap in r²SCAN is typically 20 to 30% too narrow, by our tests."], "values": {"gap_slope_with_pressure_meV_per_GPa": 75.0, "gap_slope_with_log_volume_eV": -3.66, "least_direct_gap_slope_with_log_volume_eV": -3.87, "hydrostatic_bulk_modulus_GPa": 48.8}, "structure": {"cell": {"a": 8.109, "b": 4.835, "c": 12.255, "beta": 104.01}, "sites": [["Na", "4e", 0.1204, 0.2467, 0.0565], ["Na", "4e", 0.363, 0.7246, 0.5275], ["Si", "4e", 0.0975, 0.7031, 0.2232], ["Si", "4e", 0.4728, 0.6817, 0.8183], ["O", "4e", 0.0485, 0.1252, 0.7326], ["O", "4e", 0.1103, 0.7323, 0.5986], ["O", "4e", 0.2743, 0.7457, 0.8202], ["O", "4e", 0.4055, 0.244, 0.5629], ["O", "4e", 0.4837, 0.1469, 0.2865]], "relaxed_in": "r²SCAN", "starting_structure": "a measured one from the Crystallography Open Database"}, "ground_state": {"method": "r²SCAN", "program": "dft", "energy_above_hull_meV_per_atom": 0, "band_gap_eV": 5.26, "magnetic_order": "none"}, "notes_on_the_results": {"notes": ["With 2% less and more volume (steps of 0.02 in ln V), and the shape and atoms relaxed, the pressure changes by +1.02 and −0.93 GPa, which is a bulk modulus of 48.8 GPa. Each 1% of volume changes a by 0.25%, b by 0.35% and c by 0.41%, and the angles too.", "The r²SCAN gap changes by +73 meV when squeezed and by −73 meV when stretched, so dE/d ln V is −3.66 eV and dE/dP is 75.0 meV per GPa.", "The least direct gap changes by +78 meV when squeezed and by −77 meV when stretched, so its dE/d ln V is −3.87 eV and its dE/dP is 79.5 meV per GPa."]}, "run_times": {"this_property": ["r²SCAN relaxation in a fixed cell, 7 runs (36 atoms, 96 k-points): from 25 s (2 steps) to 46 s (5 steps) on 16 vCPUs, summing to 4.2 min.", "r²SCAN single point with band energies, 3 runs (36 atoms, 24 k-points, bands at 32 k-points): 11 to 13 s each on 16 vCPUs, summing to 36 s.", "Together these used 77 vCPU-minutes."]}}